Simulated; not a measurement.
{"material": "amorphous SiO₂/largely crystalline HfO₂ with an oxide layer of 50% Nb and 50% Tm", "family": "dipole layers between amorphous silica and largely crystalline hafnia", "design": {"dopant": "Tm", "codopant": "Nb", "share": 50}, "added_cations_1e14_per_cm2": {"Nb": 3.63, "Tm": 3.63}, "method": "Learned potentials made this structure. NEP89 quenched the two films, and PET-MAD relaxed them, and then, with every mass set to 25 u, melted the middle of the stack at 5000 K, held it at 3200 K for 4.5 ps, cooled it to 1400 K in 9 ps and then to 100 K, and relaxed it. r²SCAN in our DFT code at 500 eV (PAW, Γ point, dipole correction) then relaxed it for up to 12 steps, towards 0.12 eV/Å. Atoms tagged 0 stayed where the potentials put them, and those tagged 2 moved as one body. The undoped stacks' and crystalline oxides' values were calculated beforehand in our DFT code, with the same PAW files. A threshold shift is the vacuum step of a blank, which is the same stack with a layer of HfO₂, less this stack's. The learned potential is poor for open 4f shells, so it melted Lu in place of Tm, and only the DFT relaxation tells the two apart. There Tm is trivalent, with its 4f electrons held in the core, so their levels are left out of the gap.", "check_against_measurements": "This method missed its check: for six elements, differences between mean shifts were 0.32 V off, where 0.25 was allowed and predicting no change gives 0.44. That supports a large change's direction, and not its size. The other quantities are unchecked. No measured shift was compared for Nb. No measured shift was compared for Tm.", "limits": "There is no silicon channel, gate metal or fixed charge, and the layer was put at the interface by hand. The potentials have no explicit long-range electrostatics. PET-MAD's energies favour large dipoles more than r²SCAN's do, so it probably exaggerates differences between layers. The slab's free faces can set its gap. The melt's height is fixed by an assumed volume for each oxide, which the added thickness mostly repeats.", "note": "This is one small glass. Its step scatters from glass to glass by 0.6 to 1.2 V, depending on the layer, so only the mean of many is a prediction. A state's shares are as our DFT code divides it among the atoms, and another division would give other shares.", "caution": "Some of these results are doubtful; see the notes after them.", "zero_of_the_shifts": "The blank only adds HfO₂ to HfO₂, which should shift nothing, yet its vacuum step lies 0.26 ± 0.05 V from that of the stack with no layer, for an unknown cause. So the zero of these shifts is unsure by about that much, and those from the blank were mostly more negative than the measured ones. This layer's mean shift is negative from the blank and positive from the stack with no layer, so the calculation doesn't show which way it moves a threshold.", "threshold_shift_of_all_cells_V": {"mean": -0.153, "standard_error": 0.073, "cells": 128, "mean_from_the_stack_with_no_layer": 0.112}, "r2SCAN": {"vacuum_step_hafnia_less_silica_eV": -0.933, "slab_gap_eV": 3.046, "highest_filled_state_shares": {"Si": 0.0, "O": 0.94, "Hf": 0.04, "Tm": 0.0, "Nb": 0.01}, "lowest_empty_state_shares": {"Si": 0.0, "O": 0.32, "Hf": 0.09, "Tm": 0.0, "Nb": 0.59}, "threshold_shift_V": -0.9, "largest_force_left_eV_per_angstrom": 0.321, "dopants": {"Nb": {"effective_coordination_number": 5.47, "oxygen_bond_angstrom": 1.977, "share_of_its_oxygens_on_Si": 0.14, "share_of_its_oxygens_on_Hf": 0.86}, "Tm": {"effective_coordination_number": 5.22, "oxygen_bond_angstrom": 2.217, "share_of_its_oxygens_on_Si": 0.67, "share_of_its_oxygens_on_Hf": 0.44}}, "Si_O_Si_bridges": 41, "oxygens_on_one_Si": 14, "O_O_bonds": 0}, "structure_from_the_learned_potentials": {"cell_angstrom": [10.5, 10.5, 30.0], "elements": "Si O O O O Si O Si O O O O O O O O Si O O O O Si Si O Si Si Si Si O O O O O O O O O Si O O O Si Si O O O Si O Si Si Si Si O O Si O O O O O O O Si Si O O Si Si O Si O O Hf O O O Hf O O Hf O Hf Hf Hf O O O Hf Hf Hf O O O O O O O O O O O Hf O Hf Hf O O O Hf Hf O Hf O Hf O O O O O Hf Hf O O O O O Hf O O O O Hf Hf O Hf O O O O O O O Hf Hf O O O Tm O Nb O Tm O Nb O Nb O O O O O O O O Tm Nb O Tm", "tags": "111110011001101000000000011101110111111111001001100110110110101100000001212111111121211212121212122122221121111111212222212221112212211122221222111111111111111111111111", "positions_angstrom": [[2.62, 9.925, 11.355], [7.284, 5.299, 12.174], [6.377, 10.123, 15.466], [2.78, 8.315, 11.713], [3.995, 10.444, 10.647], [8.188, 0.898, 7.07], [1.486, 5.811, 5.421], [6.13, 2.998, 14.835], [1.107, 6.386, 12.492], [5.612, 6.841, 7.418], [10.018, 4.666, 8.681], [8.472, 3.507, 10.463], [6.293, 4.414, 18.963], [2.063, 1.444, 8.041], [8.709, 9.234, 10.702], [3.98, 1.221, 6.093], [5.26, 0.381, 6.663], [0.76, 6.857, 7.737], [5.217, 0.581, 8.264], [10.128, 4.132, 6.174], [8.543, 2.496, 7.397], [6.962, 6.324, 8.216], [1.515, 7.2, 6.33], [6.756, 0.891, 6.258], [4.861, 9.972, 9.372], [2.551, 7.207, 12.87], [9.831, 2.662, 10.925], [7.277, 0.479, 14.387], [9.312, 0.175, 6.096], [0.095, 4.151, 15.925], [9.415, 5.928, 10.921], [3.721, 6.115, 13.097], [3.102, 7.544, 6.544], [10.357, 9.372, 12.857], [5.11, 4.145, 14.284], [6.414, 1.743, 13.803], [6.251, 9.416, 9.982], [1.669, 4.402, 16.29], [1.516, 10.276, 10.218], [10.463, 1.772, 9.677], [6.898, 5.534, 9.652], [7.991, 6.172, 13.338], [1.259, 4.335, 6.135], [4.125, 8.691, 8.679], [1.449, 5.75, 10.048], [7.865, 5.227, 7.351], [2.407, 1.551, 6.411], [9.806, 7.055, 16.115], [0.436, 5.466, 11.29], [0.943, 5.465, 8.558], [9.067, 4.085, 7.43], [7.735, 9.172, 9.405], [8.088, 2.713, 17.396], [0.387, 9.993, 7.96], [8.854, 9.211, 12.319], [5.454, 2.259, 16.126], [1.448, 0.438, 5.715], [9.47, 1.881, 12.259], [2.145, 7.868, 14.323], [7.754, 7.709, 8.649], [0.381, 3.854, 11.528], [8.077, 10.421, 8.415], [8.014, 5.047, 10.738], [4.015, 5.302, 14.513], [0.643, 8.482, 5.778], [5.111, 9.277, 6.339], [0.287, 9.986, 6.337], [4.492, 8.036, 7.222], [2.027, 2.975, 5.677], [0.948, 0.635, 8.962], [1.867, 4.512, 7.638], [4.47, 6.454, 15.601], [8.454, 9.65, 23.04], [2.04, 5.803, 17.112], [4.574, 9.644, 24.526], [2.587, 4.624, 14.943], [4.678, 0.763, 20.33], [3.002, 0.344, 15.56], [3.444, 1.234, 18.601], [3.055, 7.644, 16.744], [3.409, 6.13, 20.906], [4.743, 7.953, 20.403], [0.62, 0.889, 24.137], [4.748, 0.488, 16.742], [7.339, 0.902, 22.757], [8.789, 7.941, 19.001], [5.852, 0.366, 18.488], [5.871, 0.896, 24.151], [10.179, 7.915, 20.51], [3.212, 6.134, 23.046], [8.708, 9.647, 20.931], [1.765, 9.636, 24.565], [0.86, 6.112, 20.9], [4.574, 6.138, 24.528], [8.756, 6.17, 20.921], [1.766, 6.134, 24.565], [5.886, 6.181, 20.66], [7.019, 6.15, 24.579], [1.769, 2.635, 24.564], [0.605, 9.665, 20.146], [4.624, 4.394, 22.563], [0.622, 7.887, 24.142], [4.62, 0.892, 22.565], [0.621, 4.387, 24.141], [7.418, 9.644, 19.285], [3.515, 9.612, 20.851], [4.577, 2.646, 24.52], [7.277, 6.291, 17.265], [10.153, 0.843, 20.39], [7.379, 6.27, 19.268], [8.723, 9.834, 17.38], [10.299, 8.472, 17.34], [0.691, 7.243, 18.809], [4.842, 4.313, 20.455], [9.867, 0.901, 22.553], [8.721, 2.852, 20.853], [9.871, 7.895, 22.558], [4.624, 7.886, 22.568], [9.824, 9.65, 24.511], [5.871, 4.396, 24.153], [8.457, 6.15, 23.046], [8.6, 1.159, 15.129], [7.342, 7.898, 22.76], [7.02, 2.648, 24.573], [7.017, 9.648, 24.57], [3.509, 7.302, 18.729], [10.126, 4.454, 20.509], [3.377, 4.336, 19.091], [2.093, 0.887, 22.749], [9.825, 6.145, 24.519], [0.97, 4.419, 19.003], [8.455, 2.651, 23.042], [3.21, 9.638, 23.048], [1.713, 8.907, 17.201], [9.33, 1.188, 17.095], [4.563, 8.918, 16.763], [9.869, 4.398, 22.557], [2.098, 7.885, 22.756], [7.342, 4.403, 22.762], [2.094, 4.386, 22.751], [0.844, 2.532, 20.563], [9.827, 2.646, 24.513], [5.873, 7.894, 24.155], [3.21, 2.638, 23.043], [0.432, 1.446, 18.344], [9.35, 5.421, 13.871], [2.2, 3.105, 17.126], [6.244, 7.726, 16.121], [0.14, 9.527, 15.435], [7.58, 2.978, 19.218], [8.766, 4.587, 18.974], [9.565, 2.945, 14.061], [6.212, 8.007, 18.866], [2.113, 5.985, 19.349], [6.011, 9.679, 20.745], [1.493, 0.094, 14.526], [7.728, 10.054, 13.129], [8.572, 7.636, 12.829], [2.335, 0.156, 12.769], [6.038, 2.451, 20.374], [3.494, 2.553, 20.846], [8.461, 1.037, 19.165], [7.141, 6.531, 14.633], [0.672, 1.684, 14.781], [10.454, 7.612, 14.16], [2.149, 2.613, 18.98], [7.606, 3.697, 14.954], [8.64, 5.19, 16.131]]}, "structure_after_r2SCAN": {"cell_angstrom": [10.5, 10.5, 30.0], "elements": "Si O O O O Si O Si O O O O O O O O Si O O O O Si Si O Si Si Si Si O O O O O O O O O Si O O O Si Si O O O Si O Si Si Si Si O O Si O O O O O O O Si Si O O Si Si O Si O O Hf O O O Hf O O Hf O Hf Hf Hf O O O Hf Hf Hf O O O O O O O O O O O Hf O Hf Hf O O O Hf Hf O Hf O Hf O O O O O Hf Hf O O O O O Hf O O O O Hf Hf O Hf O O O O O O O Hf Hf O O O Tm O Nb O Tm O Nb O Nb O O O O O O O O Tm Nb O Tm", "tags": "111110011001101000000000011101110111111111001001100110110110101100000001212111111121211212121212122122221121111111212222212221112212211122221222111111111111111111111111", "positions_angstrom": [[2.57, 9.835, 11.327], [7.141, 5.153, 12.082], [6.056, 10.015, 15.204], [2.622, 8.206, 11.614], [3.969, 10.363, 10.664], [8.188, 0.898, 7.07], [1.486, 5.811, 5.421], [5.872, 2.855, 14.647], [0.877, 6.298, 12.457], [5.612, 6.841, 7.418], [10.018, 4.666, 8.681], [8.348, 3.442, 10.294], [5.919, 4.014, 18.705], [2.063, 1.444, 8.041], [8.757, 9.204, 10.662], [3.98, 1.221, 6.093], [5.26, 0.381, 6.663], [0.76, 6.857, 7.737], [5.217, 0.581, 8.264], [10.128, 4.132, 6.174], [8.543, 2.496, 7.397], [6.962, 6.324, 8.216], [1.515, 7.2, 6.33], [6.756, 0.891, 6.258], [4.861, 9.972, 9.372], [2.34, 7.116, 12.774], [9.671, 2.576, 10.809], [6.959, 0.354, 14.128], [9.312, 0.175, 6.096], [-0.117, 3.933, 15.624], [9.272, 5.849, 10.835], [3.484, 5.996, 12.942], [3.102, 7.544, 6.544], [10.154, 9.292, 13.031], [4.889, 3.982, 14.012], [6.148, 1.644, 13.553], [6.259, 9.42, 9.971], [1.449, 4.114, 16.012], [1.491, 10.27, 10.202], [10.425, 1.766, 9.594], [6.785, 5.517, 9.607], [7.722, 6.136, 13.23], [1.259, 4.335, 6.135], [4.125, 8.691, 8.679], [1.378, 5.669, 10.082], [7.865, 5.227, 7.351], [2.407, 1.551, 6.411], [9.492, 6.902, 16.073], [0.27, 5.369, 11.24], [0.943, 5.465, 8.558], [9.067, 4.085, 7.43], [7.743, 9.17, 9.396], [7.707, 2.241, 17.157], [0.387, 9.993, 7.96], [8.729, 9.128, 12.28], [5.15, 2.092, 15.897], [1.448, 0.438, 5.715], [9.23, 1.728, 12.063], [1.905, 7.755, 14.229], [7.754, 7.709, 8.649], [0.156, 3.766, 11.531], [8.077, 10.421, 8.415], [7.886, 4.958, 10.658], [3.797, 5.113, 14.307], [0.643, 8.482, 5.778], [5.111, 9.277, 6.339], [0.287, 9.986, 6.337], [4.492, 8.036, 7.222], [2.027, 2.975, 5.677], [0.948, 0.635, 8.962], [1.867, 4.512, 7.638], [4.23, 6.197, 15.447], [8.079, 9.241, 22.777], [1.778, 5.477, 16.889], [4.198, 9.234, 24.263], [2.379, 4.378, 14.688], [4.279, 0.39, 20.067], [2.667, 0.23, 15.464], [3.073, 0.884, 18.33], [2.824, 7.342, 16.53], [3.01, 5.744, 20.656], [4.354, 7.569, 20.148], [0.244, 0.48, 23.874], [4.464, 0.288, 16.501], [6.964, 0.492, 22.494], [8.361, 7.515, 18.791], [5.504, 0.057, 18.272], [5.496, 0.487, 23.887], [9.742, 7.426, 20.252], [2.836, 5.725, 22.783], [8.366, 9.226, 20.713], [1.389, 9.227, 24.301], [0.466, 5.666, 20.649], [4.198, 5.729, 24.265], [8.372, 5.752, 20.647], [1.391, 5.725, 24.302], [5.481, 5.789, 20.387], [6.644, 5.741, 24.315], [1.394, 2.226, 24.301], [-0.056, 9.242, 19.369], [4.248, 3.985, 22.3], [0.247, 7.478, 23.878], [4.245, 0.482, 22.302], [0.246, 3.978, 23.877], [7.033, 9.256, 19.079], [3.094, 9.223, 20.587], [4.202, 2.237, 24.256], [6.9, 5.94, 17.008], [9.728, 0.455, 20.096], [6.961, 5.873, 18.993], [8.124, 9.386, 17.132], [10.04, 8.312, 17.341], [0.36, 6.855, 18.594], [4.47, 3.888, 20.19], [9.491, 0.492, 22.29], [8.338, 2.457, 20.561], [9.496, 7.486, 22.294], [4.249, 7.477, 22.305], [9.449, 9.241, 24.248], [5.495, 3.987, 23.889], [8.082, 5.741, 22.783], [8.303, 1.012, 14.838], [6.967, 7.489, 22.497], [6.644, 2.239, 24.309], [6.641, 9.239, 24.306], [3.141, 6.964, 18.517], [9.758, 4.021, 20.219], [3.008, 3.947, 18.842], [1.718, 0.478, 22.486], [9.45, 5.736, 24.256], [0.589, 4.036, 18.698], [8.08, 2.242, 22.778], [2.834, 9.228, 22.784], [1.415, 8.547, 16.874], [8.952, 0.644, 16.752], [4.248, 8.716, 16.501], [9.493, 3.989, 22.294], [1.722, 7.476, 22.493], [6.966, 3.994, 22.499], [1.718, 3.977, 22.488], [0.453, 2.129, 20.274], [9.452, 2.237, 24.25], [5.497, 7.485, 23.892], [2.834, 2.229, 22.779], [0.032, 1.134, 18.026], [9.041, 5.396, 13.868], [1.896, 2.779, 16.834], [6.042, 7.612, 16.015], [-0.29, 9.734, 15.641], [7.195, 2.561, 18.911], [8.414, 4.207, 18.633], [9.286, 2.826, 13.866], [5.808, 7.642, 18.598], [1.767, 5.585, 19.098], [5.606, 9.291, 20.509], [1.191, -0.025, 14.417], [7.471, 9.916, 12.913], [8.458, 7.534, 12.69], [2.2, -0.01, 12.742], [5.64, 2.054, 20.11], [3.104, 2.153, 20.597], [8.076, 0.609, 18.961], [6.711, 6.628, 14.323], [0.479, 1.603, 14.4], [10.213, 7.369, 14.151], [1.733, 2.222, 18.652], [7.341, 3.56, 14.835], [8.478, 4.928, 16.116]]}, "notes_on_the_results": {"known_limit": "Where our DFT code holds a lanthanide's 4f shell in the core, it uses pslibrary's PAW files with an added f projector. That projector was set by agreement with VASP, so a repeat in VASP isn't wholly independent. "}, "run_times": ["melt and quench of 2 cells with the learned potential PET-MAD, 64 runs (168 atoms): 2,195 to 6,364 s each on 4 vCPUs (AMD EPYC, Intel Xeon).", "r²SCAN relaxation in our DFT code, 128 runs (168 atoms): 156 to 834 s each on 16 vCPUs (AMD EPYC, Intel Xeon).", "HSE06 single point in our DFT code, 4 runs (168 atoms): 662 to 961 s each on 16 vCPUs (AMD EPYC)."]}